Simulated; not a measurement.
{"formula": "Ba2SnO4", "space_group": "I4/mmm", "property": "surface energy and band edges", "of": {"face": "(1 0 0)", "termination": "Ba2SnO4, with Ba2SnO4 at 2.08 Å beneath it as cut"}, "method": {"name": "r²SCAN on a slab, with HSE06 for the band edges that are marked so", "program": "dft", "known_error": "In our tests on ten faces, ionisation energies were on average 0.4 eV off in HSE06 and 0.8 in r²SCAN, and up to 1.1 and 1.7 too low (MgO), and seven faces' affinities 0.3 and 0.4 eV off on average, and up to 0.9 and 1.2; the surface energy is untested."}, "notes": ["The band edges are the crystal's own, and leave out the face's states in the gap.", "The cut breaks 21.7 Ba–O (2.85 to 2.94 Å) and 3.6 Sn–O (2.08 Å) bonds per nm², for the two new faces together.", "The slab is bare and stoichiometric. A learned potential (PET-OMat) chose its cut and starting positions, from which r²SCAN relaxed it, with its middle held. A reconstruction may have been missed.", "The values leave out spin–orbit coupling.", "The remaining notes are on the crystal's structure and ground state.", "The gap in r²SCAN is typically 20 to 30% too narrow, by our tests."], "values": {"surface_energy_J_per_m2": 0.99, "ionisation_energy_eV": 4.62, "electron_affinity_eV": 1.17, "ionisation_energy_hse06_eV": 5.28, "electron_affinity_hse06_eV": 0.91, "gap_at_face_eV": 2.48, "filled_surface_states_above_valence_top_eV": 0.44, "empty_surface_states_below_conduction_bottom_eV": 0.52, "tensile_surface_stress_averaged_over_directions_N_per_m": 1.5, "outer_atoms_move_out_from_slab_middle_A": {"Ba": -0.11, "Sn": -0.1, "O": {"least": -0.16, "greatest": 0.08}}}, "structure": {"cell": {"a": 4.159, "c": 13.311}, "sites": [["Ba", "4e", 0, 0, 0.3538], ["Sn", "2a", 0, 0, 0], ["O", "4c", 0, 0.5, 0], ["O", "4e", 0, 0, 0.1552]], "relaxed_in": "r²SCAN", "starting_structure": "a measured one from the Crystallography Open Database", "slab": {"atoms": 56, "thickness_A": 16.6, "surface_cell": {"a": 4.16, "b": 13.31, "gamma": 90.0}}}, "ground_state": {"method": "r²SCAN", "program": "dft", "energy_above_hull_meV_per_atom": 0, "magnetic_order": "none"}, "run_times": {"this_property": ["The learned potential PET-OMat, first guess at the structure, which DFT may not use (7 atoms): 11 s on 4 vCPUs (Intel Xeon).", "The learned potential PET-OMat, screening and relaxations of candidate slabs, 3 runs (at most 128 atoms): from 34 s (1 face) to 4.4 min (13 faces) on 16 vCPUs (AMD EPYC), summing to 5.8 min.", "r²SCAN relaxation in a fixed cell, 2 runs (16 k-points, cell with vacuum): 19 s (21 atoms, 2 steps) and 25 s (14 atoms, 3 steps) on 4 vCPUs.", "r²SCAN relaxation in a fixed cell, 4 runs (cell with vacuum): from 95 s (28 atoms, 9 k-points, 5 steps) to 5.4 min (56 atoms, 8 k-points, 7 steps) on 16 vCPUs, summing to 11 min.", "r²SCAN single point, 10 runs: from 4 s (7 atoms, 100 k-points) to 48 s (28 atoms, 16 k-points, cell with vacuum) on 4 vCPUs, summing to 3.6 min.", "r²SCAN single point, 2 runs (cell with vacuum): 45 s (42 atoms, 16 k-points) and 48 s (56 atoms, 10 k-points) on 16 vCPUs (AMD EPYC).", "r²SCAN single point with band energies, 3 runs (cell with vacuum): from 12 s (21 atoms, 25 k-points, bands at 23 k-points) to 2.4 min (42 atoms, 16 k-points, bands at 26 k-points) on 16 vCPUs, summing to 4.3 min.", "r²SCAN single point with band energies (7 atoms, 75 k-points, bands at 1 k-point): 2 s on 4 vCPUs (AMD EPYC).", "HSE06 single point with band energies (7 atoms, 75 k-points, bands at 4 k-points): 52 s on 16 vCPUs (Intel Xeon).", "HSE06 single point, 3 runs (cell with vacuum): from 32 s (14 atoms, 9 k-points) to 4.8 min (28 atoms, 9 k-points) on 16 vCPUs, summing to 8.0 min.", "Together these used 8.8 vCPU-hours.", "These runs were for 3 cuts of its faces together."]}}